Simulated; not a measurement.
{"formula": "Cs6TeBr4", "space_group": "Cmcm", "property": "Bader charges", "method": {"name": "r²SCAN+rVV10, with Bader's analysis of the density", "program": "our DFT code", "known_error": "In our tests on over 100 crystals, our DFT code's and VASP's mean charges of an element differed by 0.01 e in the median, and by about 0.3 e at most, in perchlorates, where our DFT code's match a calculation with all the electrons."}, "notes": ["Sites are numbered by element in the order of the structure's list, and are given only where an element's atoms differ by 0.05 e or more.", "A Bader charge is not an oxidation state: in a salt it's usually smaller, and in an alloy it also counts how the atoms share the space.", "Our own script averages the atoms' charges, and gives any maximum of the density on a bond between two like atoms of a non-metal or metalloid to those atoms.", "The values leave out spin–orbit coupling.", "The remaining notes are on the crystal's structure and ground state.", "The gap in r²SCAN+rVV10 is typically 20 to 30% too narrow, by our tests."], "structure": {"cell": {"a": 5.224, "b": 16.565, "c": 25.282}, "sites": [["Cs", "4a", 0, 0, 0], ["Cs", "4c", 0, 0.1845, 0.25], ["Cs", "8f", 0, 0.2651, 0.5929], ["Cs", "8f", 0, 0.4485, 0.1655], ["Te", "4c", 0, 0.8403, 0.25], ["Br", "8f", 0, 0.0917, 0.1261], ["Br", "8f", 0, 0.3594, 0.0376]], "relaxed_in": "r²SCAN+rVV10", "starting_structure": "a calculated one from the Alexandria database"}, "values": {"mean_charges_e": {"Cs": 0.8, "Te": -1.46, "Br": -0.84}, "charges_of_unlike_sites_e": {"Cs1": 0.83, "Cs2": 0.75, "Cs3": 0.83, "Cs4": 0.79}, "mean_basin_volumes_Å3": {"Cs": 42.2, "Te": 69.3, "Br": 48.5}}, "ground_state": {"method": "r²SCAN+rVV10", "program": "our DFT code", "energy_above_hull_meV_per_atom": 61, "magnetic_order": "none"}, "notes_on_the_results": {"notes": ["The basins leave out 6% of the cell, where the density is under 0.001 electrons per bohr³."]}, "run_times": {"this_property": ["Our DFT code, r²SCAN+rVV10 single point with Bader charges (22 atoms, 40 k-points): 24 s on 16 vCPUs (Intel Xeon)."]}}